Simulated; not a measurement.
{"formula": "ZrAl", "space_group": "Cmcm", "property": "vacancy", "of": {"defect": "Al vacancy", "charge": 0}, "method": {"name": "r²SCAN supercell, relaxed in a fixed cell", "program": "dft", "known_error": "In 25 pure metals the vacancy's energy was 0.3 eV from the measured one on average and up to 1.1 eV off; no alloy or metallic compound was checked, and of magnetic compounds only two oxides, whose O vacancies were 0.3 and 0.9 eV too high."}, "notes": ["It is in a supercell of 48 atoms that repeats every 10.1 Å.", "In the compound the chemical potential of Al is at most its element's, and wherever it is lower, the vacancy costs less by as much."], "caution": "Some of these results are doubtful; see the notes after them.", "values": {"formation_energy_with_its_atom_put_in_its_element_eV": 2.9, "the_same_with_no_atom_moved_eV": 3.03, "element_as": "fcc Al (space group Fm-3m)", "change_of_net_moment_muB": null}, "structure": {"cell": {"a": 3.369, "b": 10.904, "c": 4.274}, "sites": [["Zr", "4c", 0, 0.1592, 0.25], ["Al", "4c", 0, 0.4289, 0.25]], "relaxed_in": "r²SCAN", "starting_structure": "a calculated one from the Materials Project"}, "ground_state": {"method": "r²SCAN", "program": "dft", "energy_above_hull_meV_per_atom": 22, "magnetic_order": "none"}, "notes_on_the_results": {"notes": ["Relaxing moves the nearest atoms: 2 Al by 0.02 Å inwards; 7 Zr by between 0.10 Å inwards and 0.05 Å outwards.", "A learned potential (PET-OMat) gave DFT its first guess, and found no other low minimum by pushing the atoms around this vacancy.", "It came out with a moment of 1.3 μB, which isn't settled, since r²SCAN gives false moments to some non-magnetic metals.", "The remaining notes are on the crystal's structure and ground state.", "Learned potentials relaxed some other structures of this formula and put them higher, and DFT didn't calculate them, so one may still be lower."]}, "run_times": {"this_property": ["The learned potential PET-OMat, relaxations of a supercell with a vacancy (47 atoms, 1 defect position): 24 s on 16 vCPUs (AMD EPYC).", "r²SCAN relaxation in a fixed cell, 3 runs (16 k-points): from 12 s (48 atoms, 4 steps) to 55 s (47 atoms, spin-polarised, 5 steps) on 16 vCPUs (AMD EPYC), summing to 91 s.", "r²SCAN single point, 4 runs (47 atoms, spin-polarised): from 28 s (16 k-points) to 2.5 min (144 k-points) on 16 vCPUs (AMD EPYC), summing to 4.1 min.", "r²SCAN single point, 2 runs (4 atoms): 4 s (192 k-points) and 10 s (1,728 k-points) on 4 vCPUs (AMD EPYC).", "Together these used 97 vCPU-minutes.", "Its runs, timed or not, include those on the perfect crystal, but not any shared ones behind its element's energy."]}}